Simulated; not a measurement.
{"formula": "C10H6N2O4", "space_group": "P-1", "property": "point defect", "of": {"defect": "O vacancy", "site": ["O", "2i", 0.293, 0.4278, 0.9242]}, "method": {"name": "r²SCAN+rVV10 supercell at one k-point, searched from several starting structures in PBEsol, corrected for its size, and set against HSE06's band edges", "program": "VASP 6.6.1, with our DFT code for the band edges and the permittivity, and pydefect 0.10.1 for the correction", "known_error": "Seven anion vacancies' levels were 0.6 eV from measured ones on average; formation energies were 0.5 eV off for Schottky and Frenkel pairs, nearly all in halides, and a like calculation of neutral oxygen vacancies was 0.8 eV off."}, "notes": ["The remaining notes are on the crystal's structure and ground state.", "In a crystal of molecules, the gap in r²SCAN+rVV10 was typically 35 to 45% narrower than by G₀W₀ in our tests."], "caution": "Some of these results are doubtful; see the notes after them.", "structure": {"cell": {"a": 7.494, "b": 7.036, "c": 9.085, "alpha": 111.64, "beta": 104.01, "gamma": 91.12}, "sites": [["C", "2i", 0.0243, 0.192, 0.2433], ["C", "2i", 0.0602, 0.3358, 0.177], ["C", "2i", 0.0997, 0.2274, 0.4065], ["C", "2i", 0.1722, 0.5161, 0.2766], ["C", "2i", 0.2165, 0.4107, 0.5133], ["C", "2i", 0.2526, 0.5579, 0.4452], ["C", "2i", 0.3006, 0.468, 0.6851], ["C", "2i", 0.3696, 0.7424, 0.5438], ["C", "2i", 0.417, 0.6471, 0.7798], ["C", "2i", 0.4511, 0.7816, 0.7063], ["H", "2i", 0.0009, 0.6967, 0.952], ["H", "2i", 0.0692, 0.1127, 0.4519], ["H", "2i", 0.0653, 0.95, 0.8345], ["H", "2i", 0.2041, 0.6288, 0.2285], ["H", "2i", 0.3965, 0.8512, 0.4907], ["H", "2i", 0.4818, 0.6819, 0.908], ["O", "2i", 0.2071, 0.159, 0.6979], ["O", "2i", 0.293, 0.4278, 0.9242], ["O", "2i", 0.3349, 0.0112, 0.0551], ["O", "2i", 0.4021, 0.9061, 0.2556], ["N", "2i", 0.2648, 0.3424, 0.7747], ["N", "2i", 0.4203, 0.0322, 0.1943]], "relaxed_in": "r²SCAN+rVV10", "starting_structure": "a measured one from the Crystallography Open Database"}, "values": {"host_band_gap_eV": 2.84, "stable_charges": [1, 0], "transition_levels": [{"charges": "+1/0", "above_valence_band_eV": 0.46, "below_conduction_band_eV": 2.38}], "formation_energy_with_fermi_level_at_valence_band_top_eV": {"+1": -0.91, "0": -0.45}, "formation_energy_with_fermi_level_in_mid_gap_eV": -0.45, "growth_for_these_energies": {"chemical_potentials_from_elements_at_0_K_eV": {"O": -2.08}, "in_equilibrium_with": ["the phases into which the crystal would decompose, in its place", "elemental C", "solid C₃H₃O₃N₃ from the Materials Project", "solid CO₂ from the Materials Project"]}, "unpaired_electrons": {"+1": 1, "0": 0}, "capture_of_a_carrier": {"charge_before": 1, "captures": "electron", "zero_phonon_line_eV": 2.38, "relaxation_energy_eV": 0.64, "mean_phonon_energy_meV": 120, "huang_rhys_factor": null, "classical_barrier_to_nonradiative_capture_eV": 1.18, "emission_peak_if_radiative_eV": 1.74, "emission_width_at_300_K_eV": 0.66}}, "ground_state": {"method": "r²SCAN+rVV10", "program": "our DFT code", "energy_above_hull_meV_per_atom": 511, "magnetic_order": "none"}, "notes_on_the_results": {"notes": ["Its formation energy is below zero at every Fermi level, so either the crystal takes up this defect in bulk, or a competing phase that would limit it isn't listed.", "Charges from +2 to −2 were calculated, in a supercell of 88 atoms whose images lie 9.2 Å apart. There, at one mean-value k-point, away from Γ, VASP relaxed eleven defect structures with PBEsol, and then, with r²SCAN+rVV10, the best at each charge that the defect held. A relaxation stops, often at its first step in the second functional, once it is predicted to gain under 4 meV more in the first or 8 meV in the second, and that gain is counted. One that runs out of steps may have up to 50 meV left. The size correction (after Kumagai and Oba) uses a static permittivity of 2.7 to 4.7 by axis. Of three sites it is on the one that is lowest at a charge of 0, by 0.02 and 0.09 eV in PBEsol. Its other charges were started only there, and on another site its levels may differ. Of the four sites that O has, only three were calculated.", "Aligned by the mean electrostatic potential, HSE06's valence-band top lies 0.27 eV below r²SCAN+rVV10's, and its conduction-band bottom 0.41 eV above r²SCAN+rVV10's, whose gap is 2.16 eV with the supercell's settings. Unless it is said below, a deep level stays put while those edges move, so its depth changes by that edge's shift.", "At a charge of 0, its nearest N (at first 1.23 Å away) moves about 0.05 Å inwards. At a charge of +1, with one unpaired electron and 83% of the atoms' spin on one O and one N, its nearest N (at first 1.23 Å away) moves about 0.1 Å outwards.", "By these energies the crystal can't form from H₂, N₂ and O₂ at 1000 K and 1 bar (−0.71 eV for H, −1.03 eV for N and −1.10 eV for O), so, of the growths that its competing phases allow, the one that needs the least of those gases is taken, whether or not it is the best. These energies put the crystal 511 meV per atom above its competing phases of other formulas, so it is taken as level with them, which narrows the chemical potentials' range or fixes them.", "At a charge of +1 the defect can capture an electron from the conduction-band bottom, which frees 2.38 eV. The atoms then move, by 2.2 amu^½ Å in mass-weighted distance, and give 0.64 eV to phonons, so the emission peaks at 1.74 eV. Of that relaxation, 0.09 eV is the correction for the cell's size, mostly for the ions' polarisation beyond it. The motion and its forces are only those within the cell. By the forces that set off that motion, the phonons' mean energy is 120 meV, and so the Huang–Rhys factor is 5.3. That makes the band 0.65 eV wide at half its height in the cold, and 0.66 eV at 300 K. The two states' parabolas cross 1.2 eV up, which is the classical barrier to capture without light. Any error in HSE06's gap passes into these energies. Stiff modes rule the phonons' mean energy, and far softer ones the atoms' motion, so that Huang–Rhys factor can't be trusted. In our tests in GaN, this method's emission peaks were 0.15 to 0.9 eV too low.", "With the Fermi level at the valence-band top, the formation energy is 0.77 eV at a charge of +2. By these runs that charge is never stable, and in a larger cell the defect may not keep it.", "With the Fermi level less than 0.91 eV above the valence-band top its energy is below zero, so it would form until it had pushed the Fermi level back. No growth is in equilibrium with so unstable a crystal. Its own atoms' chemical potentials are on average 0.51 eV higher than those that are used, and one element's may be many times that, which would shift the formation energies, but not the levels.", "HSE06 often makes so wide a gap too narrow, by a few tenths of an eV or, in the widest, by over 2 eV, so levels may lie further from one edge or both than is given, and one just inside the true gap may be missed. The edges' error also passes into the formation energies of charged states, and of those with a shallow or localised carrier.", "The remaining notes are on the crystal's structure and ground state.", "The crystal's relaxation moved far from the starting structure.", "Its volume ends 10% smaller and its cell's b ends 9% shorter than in the measured structure from which it began. The calculation leaves out thermal and zero-point expansion."]}, "run_times": {"this_property": ["Our DFT code, r²SCAN single point, 2 runs (44 atoms): 10 s (96 k-points) and 11 s (36 k-points) on 16 vCPUs (AMD EPYC).", "Our DFT code, r²SCAN single point with band energies, 3 runs (44 atoms): from 11 s (48 k-points, bands at 4 k-points) to 17 s (36 k-points, bands at 69 k-points) on 16 vCPUs, summing to 40 s.", "Our DFT code, HSE06 single point with band energies (44 atoms, 36 k-points, bands at 3 k-points): 4.1 min on 32 vCPUs (Intel Xeon).", "Our DFT code, r²SCAN DFPT Γ-point phonons, permittivity and Born charges with their ground state (44 atoms, 36 k-points, further k-points of its own for the field's response): 2.9 min on 16 vCPUs (Intel Xeon).", "pydefect, finite-size charge corrections, 11 runs: 2 to 4 s each on 4 vCPUs (Intel Xeon), summing to 26 s.", "Its runs, timed or not, include those on the perfect crystal, and any on an element, but not those behind its hull of competing phases."]}}